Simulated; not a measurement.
{"formula": "Rh4Si3Sb", "space_group": "Pm", "property": "Bader charges", "method": {"name": "r²SCAN, with Bader's analysis of the density", "program": "our DFT code", "known_error": "In our tests on over 100 crystals, our DFT code's and VASP's mean charges of an element differed by 0.01 e in the median, and by about 0.3 e at most, in perchlorates, where our DFT code's match a calculation with all the electrons."}, "notes": ["Sites are numbered by element in the order of the structure's list, and are given only where an element's atoms differ by 0.05 e or more.", "A Bader charge is not an oxidation state: in a salt it's usually smaller, and in an alloy it also counts how the atoms share the space.", "Our own script averages the atoms' charges, and gives any maximum of the density on a bond between two like atoms of a non-metal or metalloid to those atoms.", "Electrons between the atoms, as in an electride, count as an atom's unless the density has a maximum there.", "The values leave out spin–orbit coupling."], "values": {"mean_charges_e": {"Rh": -0.73, "Si": 0.78, "Sb": 0.56}, "charges_of_unlike_sites_e": {"Rh1": -0.63, "Rh2": -0.78, "Rh3": -0.65, "Rh4": -0.85, "Si1": 0.68, "Si2": 0.82, "Si3": 0.86}, "mean_basin_volumes_Å3": {"Rh": 17.1, "Si": 11.7, "Sb": 17.4}}, "structure": {"cell": {"a": 5.575, "b": 3.4, "c": 6.38, "beta": 90.52}, "sites": [["Rh", "1a", 0, 0, 0], ["Rh", "1a", 0.4812, 0, 0.8792], ["Rh", "1b", 0.0046, 0.5, 0.3753], ["Rh", "1b", 0.4961, 0.5, 0.4509], ["Si", "1a", 0.202, 0, 0.586], ["Si", "1a", 0.678, 0, 0.2394], ["Si", "1b", 0.3105, 0.5, 0.1034], ["Sb", "1b", 0.8173, 0.5, 0.7464]], "relaxed_in": "r²SCAN", "starting_structure": "a calculated one from the Open Quantum Materials Database"}, "ground_state": {"method": "r²SCAN", "program": "our DFT code", "energy_above_hull_meV_per_atom": 74, "magnetic_order": "none"}, "run_times": {"this_property": ["Our DFT code, r²SCAN single point with Bader charges (8 atoms, 720 k-points): 21 s on 16 vCPUs (AMD EPYC)."]}}